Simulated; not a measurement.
{"formula": "Bi(TeO3)F", "space_group": "P2_1/m", "property": "spin–orbit splittings at the band edges", "method": {"name": "r²SCAN with spin–orbit coupling", "program": "dft", "known_error": "In our tests on 11 semiconductors with no atom heavier than tellurium, r²SCAN's split-off energies were typically 5% under the measured ones (in Carrier and Wei, arXiv:cond-mat/0403409), while its gaps are usually too narrow, and its spin splittings have had only one test against measurement (Sakano et al., arXiv:1205.3005)."}, "notes": ["The bands, and so the gap, were made self-consistent with spin–orbit coupling, with no atom moved.", "The crystal has an inversion, which with time reversal keeps every level twofold, so no band's spins are split.", "Coordinates of k are in the reciprocal axes of the conventional cell.", "The remaining notes are on the crystal's structure and ground state.", "With spin–orbit coupling a gap in r²SCAN is usually too narrow, so it needn't be nearer the real one than the gap without."], "values": {"r²SCAN_gap_without_the_coupling_eV": 3.59, "r²SCAN_gap_with_the_coupling_eV": 3.3, "valence_top_at": "near k = (0.49, 0.44, 0.43)", "conduction_bottom_at": "near k = (0.4, 0.27, 0.49)", "valence_spin_splitting_meV": 0, "valence_spin_splitting_coefficient_α_eV_Å": 0, "conduction_spin_splitting_meV": 0, "conduction_spin_splitting_coefficient_α_eV_Å": 0}, "structure": {"cell": {"a": 4.567, "b": 7.241, "c": 6.779, "beta": 87.87}, "sites": [["Bi", "2e", 0.1035, 0.25, 0.1387], ["Te", "2e", 0.7941, 0.25, 0.6446], ["O", "2e", 0.114, 0.25, 0.4638], ["O", "4f", 0.0766, 0.5668, 0.1848], ["F", "2e", 0.6337, 0.25, 0.1998]], "relaxed_in": "r²SCAN", "starting_structure": "a calculated one, made by putting other elements into a structure from the Materials Project or the Crystallography Open Database and relaxing it with the learned potential PET-OMat"}, "ground_state": {"method": "r²SCAN", "program": "dft", "energy_above_hull_meV_per_atom": 35, "magnetic_order": "none"}, "notes_on_the_results": {"notes": ["Without the coupling, neither edge is a threefold level that lies clear of the other bands, so no split-off energy is given.", "The remaining notes are on the crystal's structure and ground state.", "The crystal lies 35 meV per atom above another structure of this formula, one built by analogy with a form of BiSeO₃F, in space group Pca2_1.", "Without spin–orbit coupling, a wide gap in r²SCAN of an oxide of Bi is typically within about 10% of the measured edge of absorption."]}, "run_times": {"this_property": ["r²SCAN+SOC single point with band energies (12 atoms, 40 k-points, with a search for the band edges over many further k-points): 11 s on 16 vCPUs (AMD EPYC)."]}}